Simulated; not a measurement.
{"formula": "CaGa2Bi2", "space_group": "R-3m", "property": "electric field gradients and quadrupole couplings", "method": {"name": "r²SCAN+rVV10", "program": "dft", "known_error": "In our tests on 74 crystals, 83 quadrupole couplings of various elements lay typically 10% from the measured ones, and within 25% four times in five, though small ones can be far off."}, "notes": ["The gradients are for atoms at rest. Vzz is the tensor's principal value of largest size. A coupling is the size of eQVzz/h, for the isotope's tabulated quadrupole moment Q (Stone, IAEA, INDC(NDS)-0833, 2021, and for Bi arXiv:2503.19488). The gradients are calculated with harder PAW data than usual, which can change the gradients at elements other than Bi by about a tenth.", "Spin–orbit coupling is left out, which can move the gradients at and beside Bi. In our tests it moved some heavy elements' by next to nothing, and Bi's in Bi₂Se₃ by over half."], "values": {"sites": {"Ca": {"Vzz_1e21_V_per_m2": 0.62, "asymmetry": 0.0, "isotope": "43Ca", "quadrupole_coupling_size_MHz": 0.607, "highest_NQR_line_MHz": 0.13}, "Ga": {"Vzz_1e21_V_per_m2": -6.01, "asymmetry": 0.0, "isotope": "69Ga", "quadrupole_coupling_size_MHz": 24.9, "highest_NQR_line_MHz": 12.4}, "Bi": {"Vzz_1e21_V_per_m2": -25.0, "asymmetry": 0.0, "Vzz_axis": "along c", "isotope": "209Bi", "quadrupole_coupling_size_MHz": 255, "highest_NQR_line_MHz": 42.6}}}, "structure": {"cell": {"a": 4.416, "c": 26.197}, "sites": [["Ca", "3a", 0, 0, 0], ["Ga", "6c", 0, 0, 0.4536], ["Bi", "6c", 0, 0, 0.2551]], "relaxed_in": "r²SCAN+rVV10", "starting_structure": "a guess, made by putting other elements into another crystal's structure, and relaxing or resizing it with learned potentials"}, "ground_state": {"method": "r²SCAN+rVV10", "program": "dft", "energy_above_hull_meV_per_atom": 42, "magnetic_order": "none"}, "notes_on_the_results": {"notes": ["By Löwdin's projections, Bi's p orbital along the axis of Vzz holds 1.34 electrons, and the two across it 1.15 each on average. These counts move charge from anions to cations, so they compare only between sites with like neighbours, and to about 0.03 electron. In our tests an imbalance of under 0.2 electron followed the gradient poorly.", "The remaining notes are on the crystal's structure and ground state.", "Spin–orbit coupling takes the ground state's density of states at the Fermi level from 0.05 to 0.07 per eV per atom."]}, "run_times": {"this_property": ["r²SCAN+rVV10 single point with electric field gradients (5 atoms, 338 k-points, 800 eV cutoff): 44 s on 4 vCPUs (AMD EPYC).", "r²SCAN+rVV10 single point (5 atoms, 338 k-points): 11 s on 4 vCPUs (AMD EPYC).", "Together these used 3.7 vCPU-minutes."]}}